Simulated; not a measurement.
{"formula": "C15H16BrNO5", "space_group": "P-1", "property": "effective masses", "method": {"name": "r²SCAN+rVV10 without spin–orbit coupling or phonons, as the bare bands' conductivity masses, averaged over each edge's carriers at 300 K", "program": "The DFT code and BoltzTraP2 26.3.1"}, "notes": ["A carrier's mass is the harmonic mean over directions.", "The distance to the next band is the least at one k-point, among the states within 0.1 eV of the edge.", "A density-of-states mass gives the effective density of states at 300 K, and can lie under the conductivity mass where a band isn't parabolic.", "Values are capped at 50 mₑ. A heavier mass is only rough, and the interpolation's noise can make it far too light.", "Coordinates of k are in the reciprocal axes of the conventional cell.", "The remaining notes are on the crystal's structure and ground state.", "In a crystal of molecules, the gap in r²SCAN+rVV10 was typically 35 to 45% narrower than by G₀W₀ in our tests."], "structure": {"cell": {"a": 8.185, "b": 10.471, "c": 10.331, "alpha": 96.78, "beta": 114.97, "gamma": 104.92}, "sites": [["C", "2i", 0.0183, 0.282, 0.2055], ["C", "2i", 0.045, 0.7761, 0.0641], ["C", "2i", 0.0745, 0.8128, 0.9483], ["C", "2i", 0.1139, 0.7896, 0.5632], ["C", "2i", 0.1364, 0.8687, 0.2022], ["C", "2i", 0.1255, 0.6699, 0.7655], ["C", "2i", 0.1944, 0.4023, 0.236], ["C", "2i", 0.179, 0.7026, 0.6632], ["C", "2i", 0.2015, 0.5786, 0.8513], ["C", "2i", 0.197, 0.944, 0.9733], ["C", "2i", 0.256, 0.9984, 0.2231], ["C", "2i", 0.2882, 0.0383, 0.11], ["C", "2i", 0.3502, 0.5268, 0.8322], ["C", "2i", 0.3586, 0.1882, 0.786], ["C", "2i", 0.4129, 0.3276, 0.7598], ["H", "2i", 0.023, 0.8398, 0.5841], ["H", "2i", 0.034, 0.7262, 0.4491], ["H", "2i", 0.0705, 0.2228, 0.284], ["H", "2i", 0.048, 0.3247, 0.9502], ["H", "2i", 0.1142, 0.8389, 0.2919], ["H", "2i", 0.1668, 0.4596, 0.1531], ["H", "2i", 0.2383, 0.8665, 0.5695], ["H", "2i", 0.2125, 0.1246, 0.7037], ["H", "2i", 0.2206, 0.9738, 0.8838], ["H", "2i", 0.281, 0.6605, 0.6496], ["H", "2i", 0.3145, 0.3677, 0.2514], ["H", "2i", 0.3698, 0.1977, 0.896], ["H", "2i", 0.3798, 0.1408, 0.1269], ["H", "2i", 0.3967, 0.3228, 0.649], ["H", "2i", 0.4569, 0.1375, 0.7787], ["H", "2i", 0.442, 0.608, 0.1589], ["O", "2i", 0.1583, 0.5445, 0.945], ["O", "2i", 0.2514, 0.6166, 0.3738], ["O", "2i", 0.3048, 0.4616, 0.491], ["O", "2i", 0.2803, 0.3935, 0.7715], ["O", "2i", 0.5141, 0.6018, 0.8796], ["N", "2i", 0.2566, 0.5015, 0.3781], ["Br", "2i", 0.3798, 0.1268, 0.4112]], "relaxed_in": "r²SCAN+rVV10", "starting_structure": "a measured one from the Crystallography Open Database"}, "values": {"electron_mass_mₑ": "over 50", "electron_masses_by_direction_mₑ": {"at 16° from a": "over 50", "at 11° from c": "over 50", "at 6° from the normal to the ac plane": "over 50"}, "electron_density_of_states_mass_mₑ": 16, "effective_density_of_conduction_states_at_300_K_per_cm3": 1.7e+21, "conduction_bottom_at": "zone-boundary point k = (0.5, −0.5, 0)", "distance_to_the_next_conduction_band_eV": 0.07, "hole_mass_mₑ": 27, "hole_masses_by_direction_mₑ": {"at 16° from [1−10]": 14, "at 19° from [111]": 47, "at 13° from [11−1]": "over 50"}, "hole_density_of_states_mass_mₑ": 9.5, "effective_density_of_valence_states_at_300_K_per_cm3": 7.4e+20, "valence_top_at": "zone-boundary point k = (0.5, −0.5, 0)", "distance_to_the_next_valence_band_eV": 0.22}, "ground_state": {"method": "r²SCAN+rVV10", "program": "dft", "energy_above_hull_meV_per_atom": 335, "magnetic_order": "none"}, "notes_on_the_results": {"notes": ["Electrons, whose edge lies at the zone-boundary point k = (0.5, −0.5, 0): 140 mₑ at 16° from a, 200 at 11° from c and 470 at 6° from the normal to the ac plane, with a harmonic mean of 210. Their density-of-states mass, with all bands and valleys, is 16.5 mₑ. At the edge's own wavevector, the next band lies 0.12 eV higher. Among the states within 0.1 eV of the edge, that vertical distance falls to about 0.07 eV.", "Holes, whose edge lies at the zone-boundary point k = (0.5, −0.5, 0): 14.0 mₑ at 16° from [1−10], 46.7 at 19° from [111] and 50 at 13° from [11−1], with a harmonic mean of 26.6. Their density-of-states mass, with all bands and valleys, is 9.52 mₑ. At the edge's own wavevector, the next band lies 0.39 eV lower. Among the states within 0.1 eV of the edge, that vertical distance falls to about 0.22 eV.", "The remaining notes are on the crystal's structure and ground state.", "Its volume ends 9% smaller than in the measured structure from which it began. The calculation leaves out thermal and zero-point expansion."], "on_the_method": {"known_error": "We have no test on crystals of molecules or on bands as narrow as its electrons' and holes', whose masses depend strongly on the functional, and whose real carriers often hop as small polarons."}}, "run_times": {"this_property": ["r²SCAN+rVV10 single point with band energies, 4 runs (76 atoms, 12 k-points): from 33 s (bands at 42 k-points) to 3.5 min (bands at 320 k-points) on 16 vCPUs (Intel Xeon), summing to 7.0 min.", "BoltzTraP2, band interpolation and Boltzmann transport (76 atoms, 6 bands, 56 irreducible k-points): 3 s on 4 vCPUs (Intel Xeon).", "Together these used 1.9 vCPU-hours."]}}